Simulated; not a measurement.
{"material": "ZrO2 with Y on 12.5% of the cation sites, Si on 6.25% of the cation sites and compensating vacancies on 3.12% of the O sites, stress-free", "wanted": "its permittivity, stiffness and piezoelectric constants", "series": ["Fluorite oxides with 4 Y on cation sites, 2 Si on cation sites and 2 anion vacancies, in a cell of 32 formula units, stress-free: the host changes", "ZrO2 with 4 X on cation sites, 2 Si on cation sites and 2 anion vacancies, in a cell of 32 formula units, stress-free: the element X changes", "ZrO2 with 2n Y on cation sites, n Si on cation sites and n anion vacancies, in a cell of 32 formula units, stress-free: the number n changes", "ZrO2 with 4 Y on cation sites, 2 X on cation sites and 2 anion vacancies, in a cell of 32 formula units, stress-free: the element X changes"], "method": "Plane-wave PAW DFT in our DFT code, at 0 K, in a neutral periodic cell of 32 formula units, Zr26Y4Si2O62, with a smooth cutoff centred at 570 eV (510 in HSE06). Structures were searched with the learned potential PET-MAD, and relaxed on the forces of r²SCAN+rVV10. The cations are in one fixed quasi-random arrangement. Vacancies and guest anions are on the lowest sites that a search of each stress-free phase found. The search for the tetragonal phase leans against forms in which Hf and Zr lose their eighth bond, so such a form can lie lower. The cell's edges are relaxed and its angles held, but for the monoclinic one. Values in r²SCAN, PBEsol, LDA and HSE06 are each relaxed again in that functional, on its own lattice. Gaps are between the last filled and the first empty level on four k-points that include Γ, after a search for lower electronic states. Optical permittivities and Born charges are by perturbation theory, on k-points that our DFT code refines. The ions' harmonic response, the stiffness and the Berry phases are by finite differences on the k-point (¼, ¼, ¼), and in HSE06 on those four points.", "definitions": "Permittivities are relative and at fixed strain, stiffnesses are at fixed field, and piezoelectric constants are the proper ones. All are those of one domain, with no part from moving walls, hopping defects or a change of phase. Axes 1, 2 and 3 are x, y and z, which lie along or near each cell's a, b and c. In the polar phase a is the long axis, and c points along the polarisation as counted from the fluorite structure. The tetragonal phase has a cell like the fluorite's, and its fourfold axis is that of its largest shift, which is usually a. d33f is along c, with the plane across it clamped. A mean is a third of the trace. The effective polar frequency is that at which one vibration with all the Born charges' strength would give the ions' part of the permittivity. The shifts are means along axis 3, for a field or a strain along it, and linearity is tested only there. Coordinations are Hoppe's effective ones.", "known_errors": ["Mean errors of r²SCAN+rVV10 against measurements at room temperature, with marks that were set beforehand: monoclinic and polar fluorites' static permittivity, 17% on 4 values (mark 25%); bulk yttria-stabilised zirconia's static permittivity, 21% on 4 values (mark 20%) and 44% on 1 change with doping, which misses; doped tetragonal and cubic films' static permittivity, 41% on 6 values (mark 25%), which misses; yttria-stabilised zirconia's optical permittivity, 9% on 1 value (mark 10%).", "For HfO2 and its alloys alone, the sizes were off by these amounts: static permittivity −31 to +145% (8 values).", "For ZrO2 and its alloys alone, the sizes were off by these amounts: static permittivity −11 to +27% (6 values); optical permittivity +9% (1 value).", "Laboratories differ by up to about half on these permittivities. Stiffnesses, piezoelectric constants, strained films and uncompensated vacancies weren't checked against measurements.", "Against denser k-meshes, in one or two doped cells, the semilocal permittivities, stiffnesses and e33 moved by 0.2% at most, and the shears' e by under 2%, but the one k-point splits tetragonal HfO2's two equal principal values by up to 6%.", "In 16 polar cells VASP, along our DFT code's patterns of shifts, differed on average by 2.9% in the ions' part of ε33, 3.7% in e33 and 0.6% in C33.", "In 3 doped hafnias, the standard deviation between two or three quasi-random arrangements was 0 to 2% in the monoclinic phase's mean static permittivity, 1 to 5% in the polar one's, 18 to 39% in the tetragonal one's and 7 to 43% in e33.", "In 5 doped zirconias, the standard deviation between two or three quasi-random arrangements was 0 to 1% in the monoclinic phase's mean static permittivity, 1 to 10% in the polar one's, 2 to 7% in the tetragonal one's and 3 to 32% in e33."], "doubts": ["Some of these results are doubtful; see the notes after them."], "phases": {"polar orthorhombic (Pca2₁)": {"mean_static_permittivity": {"r²SCAN+rVV10": 30.4, "r²SCAN": 29.5, "PBEsol": 31.7, "LDA": 31.6}, "static_permittivity_11_22_33": {"r²SCAN+rVV10": [21.9, 26.8, 42.7], "r²SCAN": [22.8, 27.5, 38.3], "PBEsol": [23.1, 28.7, 43.4], "LDA": [21.8, 27.4, 45.5]}, "mean_optical_permittivity": {"r²SCAN+rVV10": 4.76, "r²SCAN": 4.73, "PBEsol": 5.18, "LDA": 5.17}, "e33_C_per_m2": {"r²SCAN+rVV10": -0.66, "r²SCAN": -0.79, "PBEsol": -0.61, "LDA": -0.55}, "e31_C_per_m2": {"r²SCAN+rVV10": 0.57, "r²SCAN": -0.53, "PBEsol": 0.61, "LDA": 1.76}, "e32_C_per_m2": {"r²SCAN+rVV10": -0.82, "r²SCAN": -0.98, "PBEsol": -0.8, "LDA": -0.41}, "e15_C_per_m2": {"r²SCAN+rVV10": 0.17, "r²SCAN": 0.09, "PBEsol": 0.18, "LDA": 0.23}, "e24_C_per_m2": {"r²SCAN+rVV10": 0.87, "r²SCAN": 0.8, "PBEsol": 0.92, "LDA": 0.8}, "d33_pm_per_V": {"r²SCAN+rVV10": -2.3, "r²SCAN": -1.7, "PBEsol": -2.5, "LDA": -2.4}, "d31_pm_per_V": {"r²SCAN+rVV10": 4.6, "r²SCAN": 0.0, "PBEsol": 5.2, "LDA": 8.2}, "d32_pm_per_V": {"r²SCAN+rVV10": -3.0, "r²SCAN": -2.2, "PBEsol": -3.2, "LDA": -3.1}, "d15_pm_per_V": {"r²SCAN+rVV10": 3.2, "r²SCAN": 1.8, "PBEsol": 3.3, "LDA": 5.2}, "d24_pm_per_V": {"r²SCAN+rVV10": 16.0, "r²SCAN": 15.0, "PBEsol": 18.7, "LDA": 14.6}, "d33f_pm_per_V": {"r²SCAN+rVV10": -1.96, "r²SCAN": -2.41, "PBEsol": -1.95, "LDA": -1.25}, "C11_C22_C33_GPa": {"r²SCAN+rVV10": [309, 359, 350], "r²SCAN": [298, 351, 344], "PBEsol": [298, 345, 336], "LDA": [314, 372, 354]}, "C23_C13_C12_GPa": {"r²SCAN+rVV10": [120, 106, 126], "r²SCAN": [115, 98, 117], "PBEsol": [117, 103, 123], "LDA": [126, 112, 131]}, "C44_C55_C66_GPa": {"r²SCAN+rVV10": [56, 58, 87], "r²SCAN": [55, 56, 83], "PBEsol": [52, 55, 82], "LDA": [57, 59, 79]}, "Hill_bulk_and_shear_moduli_GPa": {"r²SCAN+rVV10": [190, 80], "r²SCAN": [183, 79], "PBEsol": [184, 76], "LDA": [196, 79]}, "gap_eV": {"r²SCAN+rVV10": 4.23, "r²SCAN": 4.24, "PBEsol": 3.74, "LDA": 3.77}, "lattice_constants_A": {"r²SCAN+rVV10": [5.251, 5.095, 5.115], "r²SCAN": [5.269, 5.106, 5.129], "PBEsol": [5.237, 5.084, 5.104], "LDA": [5.182, 5.049, 5.065]}, "no_value": {"HSE06": "It relaxed to a structure nearer to the tetragonal phase. It ended 0.33 Å rms from the pure tetragonal phase, with 3 atoms over 0.7 Å from its sites, and 18% of the way to the polar phase."}, "what_explains_them_in_r²SCAN+rVV10": {"volume_per_cation_site_A3": 34.21, "density_g_per_cm3": 5.727, "by_element": {"Y": {"coordination": 6.8, "bond_A": 2.287, "bader_charge_e": 2.26, "mean_born_charge_e": 4.0, "shift_against_O_pm_per_MV_per_cm": 2.22, "shift_against_O_pm_per_percent_of_strain": -1.34}, "Zr": {"coordination": 6.3, "bond_A": 2.132, "bader_charge_e": 2.68, "mean_born_charge_e": 5.29, "shift_against_O_pm_per_MV_per_cm": 1.97, "shift_against_O_pm_per_percent_of_strain": -0.48}, "Si": {"coordination": 4.3, "bond_A": 1.708, "bader_charge_e": 3.29, "mean_born_charge_e": 3.88, "shift_against_O_pm_per_MV_per_cm": 1.47, "shift_against_O_pm_per_percent_of_strain": -1.12}, "O": {"coordination": 3.0, "bond_A": 2.084, "bader_charge_e": -1.38, "mean_born_charge_e": -2.6}}, "largest_shear_stress_that_the_held_shape_leaves_GPa": 2.0, "anions'_mean_polar_shift_A": 0.229, "vacancies'_and_guest_anions'_sites": [{"what": "anion vacancy", "bonded_sites": ["Si", "Zr", "Zr"], "nearest_dopant_A": 2.2, "nearest_vacancy_A": 3.0}, {"what": "anion vacancy", "bonded_sites": ["Si", "Si", "Zr"], "nearest_dopant_A": 2.0, "nearest_vacancy_A": 3.0}], "effective_polar_frequency_per_cm": 260, "ions'_part_of_the_permittivity_33": {"linear": 37.9, "between fields of ±1 MV/cm": 42.0}, "with_the_ions_clamped": {"e33_C_per_m2": 0.49, "C33_GPa": 419}, "ions'_part_of_e33_C_per_m2": {"linear": -1.16, "between strains of ±0.5%": -1.16}}}, "tetragonal (P4₂/nmc)": {"mean_static_permittivity": {"r²SCAN+rVV10": 30.7, "r²SCAN": 29.5, "PBEsol": 33.1, "LDA": 29.4, "HSE06": 29.1}, "static_permittivity's_principal_values": {"r²SCAN+rVV10": [27.1, 29.7, 35.4], "r²SCAN": [26.4, 28.7, 33.5], "PBEsol": [28.4, 30.9, 39.8], "LDA": [26.0, 28.9, 33.5], "HSE06": [24.5, 28.1, 34.8]}, "mean_optical_permittivity": {"r²SCAN+rVV10": 4.79, "r²SCAN": 4.75, "PBEsol": 5.22, "LDA": 5.21, "HSE06": 4.43}, "Hill_bulk_and_shear_moduli_GPa": {"r²SCAN+rVV10": [182, 37]}, "gap_eV": {"r²SCAN+rVV10": 4.4, "r²SCAN": 4.44, "PBEsol": 3.91, "LDA": 3.92, "HSE06": 5.62}, "lattice_constants_A": {"r²SCAN+rVV10": [5.148, 5.142, 5.109], "r²SCAN": [5.163, 5.156, 5.121], "PBEsol": [5.132, 5.131, 5.097], "LDA": [5.089, 5.086, 5.055], "HSE06": [5.137, 5.147, 5.134]}, "share_of_Hf_and_Zr_with_eight_bonds_of_those_that_vacancies_allow": {"r²SCAN+rVV10": 0.67, "r²SCAN": 0.46, "PBEsol": 0.77, "LDA": 0.77, "HSE06": 0.36}, "what_explains_them_in_r²SCAN+rVV10": {"volume_per_cation_site_A3": 33.81, "density_g_per_cm3": 5.795, "by_element": {"Y": {"coordination": 7.3, "bond_A": 2.305, "bader_charge_e": 2.26, "mean_born_charge_e": 3.95, "shift_against_O_pm_per_MV_per_cm": 0.84}, "Zr": {"coordination": 6.7, "bond_A": 2.152, "bader_charge_e": 2.69, "mean_born_charge_e": 5.35, "shift_against_O_pm_per_MV_per_cm": 1.27}, "Si": {"coordination": 4.0, "bond_A": 1.647, "bader_charge_e": 3.31, "mean_born_charge_e": 3.62, "shift_against_O_pm_per_MV_per_cm": 0.04}, "O": {"coordination": 3.2, "bond_A": 2.104, "bader_charge_e": -1.38, "mean_born_charge_e": -2.62}}, "largest_shear_stress_that_the_held_shape_leaves_GPa": 1.0, "anions'_mean_tetragonal_shift_along_a_b_c_A": [0.17, 0.16, 0.03], "vacancies'_and_guest_anions'_sites": [{"what": "anion vacancy", "bonded_sites": ["Si", "Zr", "Zr", "Zr"], "nearest_dopant_A": 2.1, "nearest_vacancy_A": 5.7}, {"what": "anion vacancy", "bonded_sites": ["Zr", "Zr", "Zr", "Zr"], "nearest_dopant_A": 4.3, "nearest_vacancy_A": 5.7}], "effective_polar_frequency_per_cm": 259, "ions'_part_of_the_permittivity_33": {"linear": 29.4, "between fields of ±1 MV/cm": 29.4}}}, "monoclinic (P2₁/c)": {"mean_static_permittivity": {"r²SCAN+rVV10": 19.3, "r²SCAN": 18.8, "PBEsol": 20.1, "LDA": 18.6, "HSE06": 18.0}, "static_permittivity's_principal_values": {"r²SCAN+rVV10": [16.6, 19.0, 22.2], "r²SCAN": [16.5, 18.6, 21.2], "PBEsol": [17.7, 19.6, 22.9], "LDA": [16.5, 18.1, 21.3], "HSE06": [16.0, 17.9, 20.2]}, "mean_optical_permittivity": {"r²SCAN+rVV10": 4.55, "r²SCAN": 4.51, "PBEsol": 4.93, "LDA": 4.93, "HSE06": 4.22}, "Hill_bulk_and_shear_moduli_GPa": {"r²SCAN+rVV10": [143, 67]}, "gap_eV": {"r²SCAN+rVV10": 4.32, "r²SCAN": 4.31, "PBEsol": 3.79, "LDA": 3.8, "HSE06": 5.48}, "lattice_constants_A": {"r²SCAN+rVV10": [5.379, 5.191, 5.166], "r²SCAN": [5.398, 5.211, 5.191], "PBEsol": [5.358, 5.186, 5.182], "LDA": [5.311, 5.142, 5.134], "HSE06": [5.384, 5.207, 5.184]}, "what_explains_them_in_r²SCAN+rVV10": {"angles_deg": [90.0, 90.0, 98.8], "volume_per_cation_site_A3": 35.63, "density_g_per_cm3": 5.498, "by_element": {"Y": {"coordination": 6.3, "bond_A": 2.258, "bader_charge_e": 2.25, "mean_born_charge_e": 3.91, "shift_against_O_pm_per_MV_per_cm": 0.63}, "Zr": {"coordination": 6.2, "bond_A": 2.122, "bader_charge_e": 2.68, "mean_born_charge_e": 5.18, "shift_against_O_pm_per_MV_per_cm": 0.63}, "Si": {"coordination": 4.0, "bond_A": 1.664, "bader_charge_e": 3.3, "mean_born_charge_e": 3.93, "shift_against_O_pm_per_MV_per_cm": 0.29}, "O": {"coordination": 3.0, "bond_A": 2.075, "bader_charge_e": -1.37, "mean_born_charge_e": -2.55}}, "largest_shear_stress_that_the_held_shape_leaves_GPa": 3.4, "vacancies'_and_guest_anions'_sites": [{"what": "anion vacancy", "bonded_sites": ["Si", "Zr", "Zr"], "nearest_dopant_A": 2.1, "nearest_vacancy_A": 5.4}, {"what": "anion vacancy", "bonded_sites": ["Si", "Zr", "Zr", "Zr"], "nearest_dopant_A": 2.2, "nearest_vacancy_A": 5.4}], "effective_polar_frequency_per_cm": 333, "ions'_part_of_the_permittivity_33": {"linear": 14.6, "between fields of ±1 MV/cm": 14.6}}}}, "changes": {"from": "ZrO2, stress-free", "the polar phase's mean static permittivity": {"r²SCAN+rVV10": 5.4, "r²SCAN": 3.7, "PBEsol": 5.3, "LDA": 7.1, "methods_agree_on_the_sign": "yes"}, "the polar phase's e33, in C/m²": {"r²SCAN+rVV10": 1.0, "r²SCAN": 0.69, "PBEsol": 0.95, "LDA": 1.23, "methods_agree_on_the_sign": "yes"}, "the polar phase's d33 with its plane clamped, in pm/V": {"r²SCAN+rVV10": 2.47, "r²SCAN": 1.49, "PBEsol": 2.34, "LDA": 3.51, "methods_agree_on_the_sign": "yes"}, "the tetragonal phase's mean static permittivity": {"r²SCAN+rVV10": -18.0, "r²SCAN": -27.3, "PBEsol": -18.4, "LDA": -10.8, "HSE06": -23.2, "methods_agree_on_the_sign": "yes"}, "the monoclinic phase's mean static permittivity": {"r²SCAN+rVV10": -0.5, "r²SCAN": -1.3, "PBEsol": -0.5, "LDA": -0.9, "HSE06": -1.2, "methods_agree_on_the_sign": "yes"}}, "r²SCAN+rVV10_structure_of_the_polar_phase": {"cell_A": [[10.502, 0.0, 0.0], [0.0, 10.19, 0.0], [0.0, 0.0, 10.23]], "fractional_positions": {"Y": "0.9872 0.9951 0.9984; 0.4962 0.5069 0.5003; 0.5108 0.2568 0.2489; 0.2610 0.4980 0.7510", "Zr": "0.9864 0.9948 0.4998; 0.9977 0.7547 0.7510; 0.0074 0.7604 0.2591; 0.9977 0.4928 0.0044; 0.0045 0.4848 0.4897; 0.0181 0.2545 0.7436; 0.0186 0.2513 0.2463; 0.7649 0.9988 0.7432; 0.7635 0.9970 0.2442; 0.7388 0.7560 0.0015; 0.7245 0.7793 0.4946; 0.7645 0.4892 0.2554; 0.7338 0.2621 0.0036; 0.7370 0.2619 0.4979; 0.4788 0.9915 0.9958; 0.4845 0.9986 0.5059; 0.5122 0.7580 0.2448; 0.4861 0.4961 0.0004; 0.5161 0.2641 0.7524; 0.2615 0.9873 0.7555; 0.2675 0.9890 0.2572; 0.2210 0.7580 0.0038; 0.2309 0.7549 0.5027; 0.2642 0.4946 0.2488; 0.2396 0.2594 0.0015; 0.2476 0.2559 0.4997", "Si": "0.7716 0.4479 0.7572; 0.5059 0.7497 0.7398", "O": "0.8514 0.8558 0.8685; 0.8788 0.8535 0.6170; 0.8597 0.8665 0.3735; 0.8762 0.8474 0.1265; 0.8240 0.5987 0.7818; 0.9094 0.6059 0.3546; 0.8259 0.5944 0.0719; 0.8619 0.3575 0.8634; 0.8869 0.3892 0.6300; 0.8745 0.3568 0.3751; 0.8873 0.3616 0.1244; 0.9314 0.0919 0.8090; 0.8290 0.1048 0.5763; 0.9364 0.0893 0.3220; 0.8202 0.1042 0.0817; 0.5970 0.8361 0.8450; 0.6448 0.9266 0.6018; 0.6118 0.8896 0.3653; 0.6347 0.8997 0.1070; 0.5902 0.6793 0.6194; 0.6654 0.6473 0.3502; 0.5783 0.6567 0.0773; 0.6332 0.4151 0.8688; 0.6614 0.3998 0.6419; 0.6312 0.3935 0.3770; 0.6360 0.3999 0.1215; 0.6822 0.1570 0.8241; 0.5672 0.1737 0.5707; 0.6865 0.1505 0.3328; 0.5710 0.1604 0.0562; 0.3423 0.8738 0.8966; 0.4054 0.8486 0.6554; 0.3625 0.8529 0.3902; 0.3845 0.8587 0.1339; 0.4398 0.6271 0.8212; 0.3205 0.6047 0.5751; 0.4202 0.6020 0.3106; 0.3198 0.5973 0.0633; 0.3792 0.3623 0.8774; 0.3902 0.3528 0.6262; 0.3611 0.3668 0.3749; 0.3790 0.3681 0.1206; 0.4347 0.0923 0.8207; 0.3179 0.0810 0.5778; 0.4279 0.0827 0.3347; 0.3271 0.0960 0.0827; 0.1081 0.8764 0.8676; 0.1307 0.8830 0.6282; 0.1122 0.8905 0.3772; 0.1349 0.8851 0.1320; 0.1132 0.6288 0.8648; 0.0570 0.6436 0.5960; 0.1613 0.6432 0.3498; 0.0702 0.6446 0.1088; 0.1088 0.3768 0.8768; 0.1391 0.3833 0.6164; 0.1196 0.3860 0.3671; 0.1358 0.3977 0.1202; 0.1820 0.1508 0.8288; 0.0750 0.1545 0.5718; 0.1850 0.1545 0.3265; 0.0810 0.1643 0.0798"}}, "notes_on_the_results": {"doubts": ["In LDA the polar cell lies 30% of the way from the pure phase to the tetragonal phase, so its piezoelectric constants can be far from an undistorted one's.", "In every method the tetragonal cell has distorted with the cell's own period, and only 36 to 77% of the Hf and Zr that could have eight bonds keep them. That can halve its permittivity.", "The tetragonal phase's atoms moved further after its cell was relaxed, which leaves a stress of 1.6 GPa in r²SCAN.", "In r²SCAN+rVV10, r²SCAN, LDA and HSE06 the monoclinic cell lies 26 to 32% of the way from the pure phase to the tetragonal phase, so its permittivity can be far from an undistorted one's."]}, "run_times": ["one phase's search with PET-MAD, and its r²SCAN+rVV10 relaxations in our DFT code, 6 runs (94 atoms): 1,080 to 5,108 s each on 8 vCPUs (AMD EPYC, Intel Xeon).", "r²SCAN+rVV10 relaxations and responses to fields and strains, for 3 phases, in our DFT code (94 atoms): 3,752 s on 16 vCPUs (AMD EPYC).", "the phases relaxed again in r²SCAN, in our DFT code, with steps from PET-MAD (94 atoms): 508 s on 8 vCPUs (Intel Xeon).", "r²SCAN relaxations and responses to fields and strains, for 3 phases, in our DFT code (94 atoms): 1,416 s on 16 vCPUs (AMD EPYC).", "the phases relaxed again in PBEsol, in our DFT code, with steps from PET-MAD (94 atoms): 170 s on 8 vCPUs (Intel Xeon).", "PBEsol relaxations and responses to fields and strains, for 3 phases, in our DFT code (94 atoms): 1,733 s on 16 vCPUs (AMD EPYC).", "the phases relaxed again in LDA, in our DFT code, with steps from PET-MAD (94 atoms): 185 s on 8 vCPUs (Intel Xeon).", "LDA relaxations and responses to fields and strains, for 3 phases, in our DFT code (94 atoms): 1,179 s on 16 vCPUs (Intel Xeon 6975P-C).", "HSE06 relaxations and responses to fields and strains, for 3 phases, in our DFT code (94 atoms): 394 s on one H100."]}